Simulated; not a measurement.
{"formula": "VFeB", "space_group": "Cmcm", "property": "relaxed structure and formation energy", "method": {"name": "r²SCAN", "program": "dft", "known_error": "On magnetic metals in our tests, it missed measured formation enthalpies by 0.08 eV per atom and volumes by 2% on average. Its competing phases and elements may have used any of our builds. Put on one zero, their energies agreed within 0.13 meV per atom in nine of ten, but about one magnetic run in fifty ended in another state."}, "notes": ["A learned potential took the relaxation's first steps, and DFT finished it. No distortion of lower symmetry was looked for, except any that an order of spins or orbitals brings, so the crystal may be unstable against one.", "The hull is built from a list of measured and predicted phases of these elements, in the same method. Most of those were relaxed by a learned potential and then loosely by DFT, which in a few left the potential's cell as it was.", "In our tests the cohesive energies of 22 transition metals missed by 0.4 eV per atom on average, and a compound carries its elements' errors in proportion.", "The states at the Fermi level are averaged over about 0.1 eV.", "The formation energy is relative to bcc V, ferromagnetic bcc Fe and α-rhombohedral B.", "r²SCAN puts the magnetic metals Cr, Fe and Co too low in energy beside many of their compounds, so one that has been made can seem unstable, most of all where that element is among its competing phases. In our tests, the formation energies of CoSb, Co₂P, Zr₂Co, HfCo₂, FeGe, FeSi and Cr₃Si lay about 0.1 to 0.2 eV per atom above measured ones, but those of Pt's alloys with Cr or Fe (CrPt₃, FePt, FePt₃ and Fe₃Pt) lay about as far below.", "r²SCAN can give a metal moments that are too large, or that the real one lacks, and can choose the wrong order."], "structure": {"cell": {"a": 3.005, "b": 13.446, "c": 2.936}, "sites": [["V", "4c", 0, 0.0893, 0.25], ["Fe", "4c", 0, 0.2991, 0.25], ["B", "4c", 0, 0.4648, 0.25]], "relaxed_in": "r²SCAN", "before_relaxation": {"source": "a guess, made by putting other elements into a known structure and scaling its cell", "space_group": "Cmcm", "cell": {"a": 2.978, "b": 13.645, "c": 2.937}, "sites": [["V", "4c", 0, 0.0892, 0.25], ["Fe", "4c", 0, 0.2979, 0.25], ["B", "4c", 0, 0.4639, 0.25]]}}, "values": {"formation_energy_eV_per_atom": -0.562, "energy_above_hull_meV_per_atom": 50, "cohesive_energy_eV_per_atom": 5.74, "band_gap_eV": 0.0, "states_at_fermi_level_per_eV_per_atom": 0.42, "unenhanced_sommerfeld_coefficient_mJ_per_K2_per_mol_of_atoms": 0.99, "density_g_per_cm3": 6.58, "volume_Å3_per_atom": 9.89, "magnetic_order": "ferrimagnetic", "kind_of_order_is_decided_in_this_method": true, "net_moment_μB_per_formula_unit": 2.02, "dimensions_of_bonding": 3, "is_polar": false, "nearest_neighbours_Å": {"B–B": 1.75, "V–B": 2.22, "Fe–B": 2.23}, "neighbours": {"V": "6 B (4 at 2.22 and 2 at 2.25 Å), 5 Fe (4 at 2.58 and 1 at 2.82 Å) and 6 V (2 at 2.82, 2 at 2.94 and 2 at 3.00 Å)", "Fe": "1 B at 2.23 Å, 8 Fe (4 at 2.48, 2 at 2.94 and 2 at 3.00 Å) and 5 V (4 at 2.58 and 1 at 2.82 Å)", "B": "2 B at 1.75 Å (114° apart), 6 V (4 at 2.22 and 2 at 2.25 Å) and 1 Fe at 2.23 Å"}, "lowest_mixture_of_other_formulas": [{"formula": "VB", "space_group": "Cmcm", "share_of_atoms": 0.667, "formation_energy_eV_per_atom": -0.917, "structure_is_from": "the Materials Project"}, {"formula": "Fe", "share_of_atoms": 0.333}], "energy_above_that_mixture_meV_per_atom": 50}, "notes_on_the_results": {"notes": ["Another structure of this formula, one built by analogy with a form of TaFeB, in space group P-62m, lies 61 meV per atom above the crystal."]}, "run_times": {"relaxation_and_ground_state": ["The learned potential PET-OMat, first guess at the structure, which DFT may not use (6 atoms): 8 s on 4 vCPUs (AMD EPYC).", "r²SCAN single point, 2 runs (6 atoms, spin-polarised): 19 s (144 k-points) and 26 s (720 k-points, light settings) on 4 vCPUs (Intel Xeon).", "r²SCAN relaxation, 3 runs (spin-polarised): from 18 s (6 atoms, 640 k-points, 8 steps) to 23 s (12 atoms, 324 k-points, 8 steps) on 16 vCPUs (Intel Xeon), summing to 60 s.", "r²SCAN single point, 5 runs (6 atoms): from 9 s (720 k-points, light settings) to 32 s (1,512 k-points, spin-polarised) on 4 vCPUs (Intel Xeon), summing to 89 s.", "r²SCAN single point, 9 runs (spin-polarised): from 7 s to 24 s (both of those: 12 atoms, 400 k-points, light settings) on 16 vCPUs (Intel Xeon), summing to 2.0 min.", "r²SCAN single point with band energies (6 atoms, 1,512 k-points, bands at 607 k-points, spin-polarised): 24 s on 16 vCPUs (Intel Xeon).", "Together these used 64 vCPU-minutes."]}}